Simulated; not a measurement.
{"formula": "CaCr6S8", "space_group": "R-3", "property": "magnetic moments under pressure", "method": {"name": "r²SCAN, from cells of slightly less and more volume with the shape and atoms relaxed, at 0 K", "program": "dft", "known_error": "In our tests of r²SCAN on three strongly magnetic metals, the net moment's fall with pressure was within 12% of the measured one in two of them, but three times too small in YFe₂, and in 29 crystals whose d ln m/d ln V was 1 or more, another meta-GGA found no magnetic order in half, and typically differed by a factor of two in the rest."}, "notes": ["r²SCAN can give V, Cr or Mn moments that are too large, or that the real metal lacks, and may then make it far too soft. In one test, on ten metals in which a third or more of the atoms were of those elements and had at least 1 μB, three bulk moduli were 24 to 43% below the measured ones, and the rest within 18%.", "The remaining notes are on the crystal's structure and ground state.", "r²SCAN can give a metal moments that are too large, or that the real one lacks, and can choose the wrong order.", "r²SCAN's large moments on Cr made several metals' volumes over 5% too large in our tests.", "r²SCAN puts the magnetic metals Cr, Fe and Co too low in energy beside many of their compounds, so this crystal's energy above the hull may be too high."], "caution": "The crystal's structure or ground state is in some doubt; see the notes after the results.", "values": {"log_moment_slope_with_log_volume": 0.52, "hydrostatic_bulk_modulus_GPa": 53.9}, "structure": {"cell": {"a": 9.244, "c": 11.136}, "sites": [["Ca", "3a", 0, 0, 0], ["Cr", "18f", 0.0195, 0.1922, 0.3927], ["S", "6c", 0, 0, 0.2485], ["S", "18f", 0.0184, 0.3895, 0.2517]], "relaxed_in": "r²SCAN", "starting_structure": "a guess, made by putting other elements into another crystal's structure, and relaxing or resizing it with learned potentials"}, "ground_state": {"method": "r²SCAN", "program": "dft", "energy_above_hull_meV_per_atom": 58, "magnetic_order": "antiferromagnetic"}, "notes_on_the_results": {"notes": ["With 2% less and more volume (steps of 0.02 in ln V), and the shape and atoms relaxed, in the same magnetic order, the pressure changes by +1.13 and −1.03 GPa, which is a bulk modulus of 53.9 GPa. Each 1% of volume changes a by 0.44% and c by 0.12%.", "The integral of the spin density's size, which is 1.34 μB per atom, changes by −1.06% when squeezed and by +1.01% when stretched, so d ln m/d ln V is 0.52.", "The remaining notes are on the crystal's structure and ground state.", "In its magnetic order, a distortion strains the crystal by up to 1.1% and shifts atoms by up to 0.06 Å, which is averaged out in the structure that is given.", "The ground state's bands, in r²SCAN, touch or overlap only slightly, and that functional can close a real gap."]}, "run_times": {"this_property": ["r²SCAN relaxation in a fixed cell, 11 runs (30 atoms, 210 k-points, spin-polarised): from 3.4 min (3 steps) to 17 min (5 steps) on 16 vCPUs, summing to 93 min."]}}